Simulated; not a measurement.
{"formula": "As10Te3", "space_group": "R-3m", "property": "relaxed structure and formation energy", "method": {"name": "r²SCAN+rVV10", "program": "dft", "known_error": "On layered crystals in our tests, it missed measured formation enthalpies by 0.08 eV per atom and volumes by 1.9% on average. Its competing phases and elements may have used any of our builds. Put on one zero, their energies agreed within 0.13 meV per atom in nine of ten, but about one magnetic run in fifty ended in another state."}, "notes": ["A learned potential took the relaxation's first steps, and DFT finished it. No distortion of lower symmetry was looked for, except any that an order of spins or orbitals brings, so the crystal may be unstable against one.", "The values with spin–orbit coupling rest on a further run, with no atom moved. All the others leave it out.", "The hull is built from a list of measured and predicted phases of these elements, in the same method. Most of those were relaxed by a learned potential and then loosely by DFT, which in a few left the potential's cell as it was.", "The states at the Fermi level are averaged over about 0.1 eV.", "A label such as As1 counts that element's sites, in the structure's order.", "The formation energy is relative to grey As and trigonal Te.", "Our list of phases has no other structure of this formula, so none was compared."], "structure": {"cell": {"a": 3.863, "c": 72.731}, "sites": [["As", "6c", 0, 0, 0.0876], ["As", "6c", 0, 0, 0.1517], ["As", "6c", 0, 0, 0.2285], ["As", "6c", 0, 0, 0.3069], ["As", "6c", 0, 0, 0.468], ["Te", "3a", 0, 0, 0], ["Te", "6c", 0, 0, 0.3825]], "relaxed_in": "r²SCAN+rVV10", "before_relaxation": {"source": "a guess, made by putting other elements into another crystal's structure, and relaxing or resizing it with learned potentials", "space_group": "R-3m", "cell": {"a": 3.799, "c": 78.869}, "sites": [["As", "6c", 0, 0, 0.0866], ["As", "6c", 0, 0, 0.15], ["As", "6c", 0, 0, 0.2304], ["As", "6c", 0, 0, 0.3084], ["As", "6c", 0, 0, 0.4671], ["Te", "3a", 0, 0, 0], ["Te", "6c", 0, 0, 0.3798]]}}, "values": {"formation_energy_eV_per_atom": 0.039, "energy_above_hull_meV_per_atom": 42, "cohesive_energy_eV_per_atom": 2.89, "band_gap_eV": 0.0, "states_at_fermi_level_per_eV_per_atom": 0.09, "unenhanced_sommerfeld_coefficient_mJ_per_K2_per_mol_of_atoms": 0.21, "density_g_per_cm3": 6.0, "volume_Å3_per_atom": 24.1, "magnetic_order": "none", "formation_energy_with_spin_orbit_eV_per_atom": 0.04, "band_gap_with_spin_orbit_eV": 0.0, "states_at_fermi_level_with_spin_orbit_per_eV_per_atom": 0.09, "dimensions_of_bonding": 2, "is_polar": false, "nearest_neighbours_Å": {"As–As": 2.55, "As–Te": 2.77}, "neighbours": {"As1, As2, As3 and As5": "3 As at 2.55 to 2.56 Å", "As4": "6 Te (3 at 2.77 and 3 at 2.95 Å)", "Te1": "6 As at 2.95 Å", "Te2": "3 As at 2.77 Å"}, "lowest_mixture_of_other_formulas": [{"formula": "As", "share_of_atoms": 0.615}, {"formula": "As2Te3", "space_group": "C2/m", "share_of_atoms": 0.385, "formation_energy_eV_per_atom": -0.007, "structure_is_from": "the Materials Project"}], "energy_above_that_mixture_meV_per_atom": 42}, "notes_on_the_results": {"notes": ["Through its 6 As, Te1 shares edges with 12 Te, and corners with 6 Te (Te–As–Te 176°). Through its 3 As, Te2 shares edges with 3 Te, and corners with 9 Te (Te–As–Te 88 to 176°).", "The strongest bonds, judged by their lengths, form layers, and the shortest contact between those is As–As at 3.11 Å.", "No moments survive from a start with parallel spins.", "It has no gap, as the valence and conduction bands overlap, by at least 0.41 eV.", "With spin–orbit coupling it has no gap, as the valence and conduction bands overlap by at least 0.34 eV. Without it there is none, as they overlap by at least 0.41 eV. The two overlaps come from different k-points, so a change in them needn't all be the coupling's."]}, "run_times": {"relaxation_and_ground_state": ["The learned potential PET-MAD, first guess at the structure, which DFT may not use (13 atoms): 10 s on 4 vCPUs (Intel Xeon).", "r²SCAN+rVV10 single point, 2 runs (13 atoms): 9 s (121 k-points, light settings) and 17 s (49 k-points, spin-polarised) on 4 vCPUs (AMD EPYC).", "r²SCAN+rVV10 single point (13 atoms, 121 k-points, spin-polarised, light settings): 8 s on 16 vCPUs (AMD EPYC).", "r²SCAN+rVV10 relaxation, 3 runs (13 atoms): from 17 s (361 k-points, 5 steps) to 20 s (169 k-points, 7 steps) on 16 vCPUs (AMD EPYC), summing to 55 s.", "r²SCAN+rVV10 single point with band energies, 4 runs (13 atoms, 196 k-points): from 10 s (bands at 30 k-points) to 51 s (bands at 268 k-points) on 16 vCPUs (AMD EPYC), summing to 87 s.", "r²SCAN+rVV10 single point with density of states (13 atoms, 64 k-points, 512-point k-mesh for the density of states): 8 s on 16 vCPUs (AMD EPYC).", "r²SCAN+rVV10+SOC single point with density of states (13 atoms, 64 k-points, 512-point k-mesh for the density of states): 24 s on 16 vCPUs (AMD EPYC).", "r²SCAN+rVV10+SOC single point with band energies (13 atoms, 64 k-points, bands at 11 k-points): 16 s on 16 vCPUs (AMD EPYC).", "Together these used 55 vCPU-minutes."]}}